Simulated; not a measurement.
{"formula": "Tl2UO2S2", "space_group": "C2/m", "property": "spin–orbit splittings at the band edges", "method": {"name": "r²SCAN with spin–orbit coupling", "program": "dft", "known_error": "In our tests on 11 semiconductors with no atom heavier than tellurium, r²SCAN's split-off energies were typically 5% under the measured ones (in Carrier and Wei, arXiv:cond-mat/0403409), while its gaps are usually too narrow, and its spin splittings have had only one test against measurement (Sakano et al., arXiv:1205.3005)."}, "notes": ["The bands, and so the gap, were made self-consistent with spin–orbit coupling, with no atom moved.", "The crystal has an inversion, which with time reversal keeps every level twofold, so no band's spins are split.", "Coordinates of k are in the reciprocal axes of the conventional cell.", "The remaining notes are on the crystal's structure and ground state.", "Without spin–orbit coupling, a narrow gap in r²SCAN+rVV10 of a compound of Sb, Te, Hg or Tl can be too wide as well as too narrow.", "With spin–orbit coupling a gap in r²SCAN+rVV10 is usually too narrow, so it needn't be nearer the real one than the gap without."], "structure": {"cell": {"a": 12.053, "b": 4.08, "c": 7.61, "beta": 120.61}, "sites": [["Tl", "4i", 0.1708, 0, 0.6734], ["U", "2a", 0, 0, 0], ["O", "4i", 0.1673, 0, 0.0607], ["S", "4i", 0.4417, 0, 0.7301]], "relaxed_in": "r²SCAN+rVV10", "starting_structure": "a calculated one from the Alexandria database"}, "values": {"r²SCAN_gap_without_the_coupling_eV": 1.06, "r²SCAN_gap_with_the_coupling_eV": 0.73, "valence_top_at": "zone-boundary point k = (1, 0, 0)", "conduction_bottom_at": "near k = (0, 0.5, 0)", "valence_spin_splitting_meV": 0, "valence_spin_splitting_coefficient_α_eV_Å": 0, "conduction_spin_splitting_meV": 0, "conduction_spin_splitting_coefficient_α_eV_Å": 0}, "ground_state": {"method": "r²SCAN+rVV10", "program": "dft", "energy_above_hull_meV_per_atom": 61, "magnetic_order": "none"}, "notes_on_the_results": {"notes": ["Without the coupling, the conduction edge at the zone-boundary point k = (0.5, 0.5, 0) has three levels within 215 meV. With it, the second pair of levels there lies 520 meV higher than the first, and the third 828 meV higher. The closest fit to one threefold level has a split-off energy of 653 meV. That doesn't count as a value, since they may be unrelated f levels of U.", "Without the coupling, the valence edge isn't a threefold level that lies clear of the other bands, so it gets no split-off energy."]}, "run_times": {"this_property": ["r²SCAN single point, 2 runs (7 atoms): 11 s (60 k-points) and 12 s (240 k-points) on 4 vCPUs (Intel Xeon).", "r²SCAN single point with band energies, 2 runs (7 atoms, 60 k-points): 12 s (bands at 27 k-points) and 14 s (bands at 110 k-points) on 4 vCPUs (Intel Xeon).", "r²SCAN+SOC single point with band energies (7 atoms, 60 k-points, with a search for the band edges over many further k-points): 10 s on 16 vCPUs (Intel Xeon).", "Together these used 5.9 vCPU-minutes."]}}